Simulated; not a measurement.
{"formula": "TiPdCu2Zn", "space_group": "P2_1/m", "property": "magnetic ground state among collinear orders", "method": {"name": "r²SCAN", "program": "dft", "known_error": "On metals with no moment on V to Ni or in an f shell in our tests, it told rightly whether a magnet has a net moment or is an antiferromagnet in 4 of 7, gave moments to 7 of 18 that have no magnetic order, and made weak magnets' moments several times too large. Its competing phases and elements may have used any of our builds. Put on one zero, their energies agreed within 0.13 meV per atom in nine of ten, but about one magnetic run in fifty ended in another state."}, "notes": ["The moments are spins alone, and a site's is that within a sphere whose radius is about 0.4 of its atom's shortest bond.", "The polarisation is averaged over about 0.1 eV."], "caution": "Some of these results are doubtful; see the notes after them.", "values": {"magnetic_order": "ferromagnetic", "kind_of_order_is_decided_in_this_method": false, "net_moment_μB_per_formula_unit": 0.26, "magnetisation_T": 0.045, "site_moments_μB": {"Ti": 0.16}, "spin_polarisation_at_fermi_level_percent": 40, "list_of_orders": [{"order": "parallel spins", "energy_meV_per_magnetic_atom": 0}, {"order": "no moments", "energy_meV_per_magnetic_atom": 1.5}]}, "structure": {"cell": {"a": 5.786, "b": 3.84, "c": 6.068, "beta": 92.71}, "sites": [["Ti", "2e", 0.2375, 0.25, 0.2663], ["Pd", "2e", 0.0523, 0.25, 0.8426], ["Cu", "2e", 0.4571, 0.25, 0.6511], ["Cu", "2e", 0.8344, 0.25, 0.4464], ["Zn", "2e", 0.6494, 0.25, 0.0523]], "relaxed_in": "r²SCAN", "starting_structure": "a calculated one from the Alexandria database"}, "ground_state": {"method": "r²SCAN", "program": "dft", "energy_above_hull_meV_per_atom": 65}, "notes_on_the_results": {"notes": ["By their coarse meshes of k-points, the list's energies can be several meV off.", "The magnetic order is undecided, since the lowest states are too close to rank with confidence. The values are for one of them. DFT often gives a metal weak moments that the real one lacks, so this one's may not be real.", "No state is clearly lower than this one, of those found from 13 collinear starts. The list's distances and energies, per Ti, are from rougher runs with fewer k-points, on the structure relaxed from parallel spins. With the two compared states relaxed and with the full k-points, the best other state lies 1.9 meV per Ti higher. One rougher run, whose opposed spins are slight within the atomic spheres, ended 3.0 meV per Ti above parallel spins, and isn't counted among the other states."]}}